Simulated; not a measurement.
{"series": "elimination from an adsorbed fragment, as the site's atoms change (reaction: Ge₂H₅* + H* → GeH₂* + GeH₄(g); crystal: Si; face: (001)-2×1; cover of the other sites: H; site: the two atoms of one dimer)", "what_changes": "the site's atoms", "about": "These values are gathered from the members' own records, and the series may have further members that aren't given here. A pair of members is compared in the methods that have both. The methods disagree on it if two put it in opposite orders, each by more than any stated margin, and it's otherwise too close to tell if one is within that margin. Signs are counted likewise. A percentage is null where the mean size is within the margin. Agreement between methods doesn't show that they're right.", "quantities": [{"quantity": "the largest rise on the whole way from the reactants to the products, any desorption included, in eV", "methods_and_checks": ["Plane-wave PAW DFT on slabs in VASP 6.6.1, with no zero-point terms. A learned potential proposed the structures, r²SCAN+rVV10 converged them, and any other method is a single point on those. This sort of step hasn't been checked against measurements. Where 17 of our saddles' energies from the gas were set against experiments, mostly for small molecules on silicon and metals, r²SCAN+rVV10 was off by 0.38 eV on average (70% of their mean size), and too low in 16. On the same structures the error was 0.30 eV (55%) in rev-vdW-DF2, 0.28 eV (51%) in RPBE. These checks, and any counts of repeated searches, are from calculations in our DFT code, another code. On our DFT code's structures for 81 cases, VASP's barriers and energies differed from that code's by a mean 0.016 eV in r²SCAN+rVV10 (1.4% of their mean size), by 0.009 eV or less in HSE06-D3(BJ) and RPBE (under 1%), and by 0.031 eV in rev-vdW-DF2 (3%). In the 38 quickest of 64 cases that were repeated whole, r²SCAN+rVV10's values differed by a median 0.013 eV (1%). But three of those searches ended with another path or site, and had values up to fourfold, or 1.5 eV, apart. RPBE has no dispersion term, so can put a state that dispersion binds, as it does a large adsorbed molecule, far too high. The methods' agreement is therefore also counted without it. A value “on a cluster” is a hybrid's on the slab, corrected to the named method on a cluster that is cut from it, and so isn't independent of that hybrid's."], "members": [{"member": "at the two atoms of one dimer (Ge–Ge₂H₅ and Ge–H)", "note": "Its own record lists a doubt.", "r²SCAN+rVV10": 2.37, "CCSD(T) on a cluster": 2.7, "HSE06-D3(BJ)": 2.43, "rev-vdW-DF2": 2.08, "RPBE": 2.13, "ωB97M-V on a cluster": 2.6}, {"member": "at the two atoms of one dimer (Si–Ge₂H₅ and Si–H)", "note": "Its own record lists a doubt. One of its bonds parts where no saddle was located, so its value may be too low.", "r²SCAN+rVV10": 2.6, "CCSD(T) on a cluster": 2.85, "HSE06-D3(BJ)": 2.6, "rev-vdW-DF2": 2.3, "RPBE": 2.45, "ωB97M-V on a cluster": 2.71}], "agreement": {"margin": 0.03, "all methods but CCSD(T) on a cluster and RPBE and ωB97M-V on a cluster": {"on_each_member's_sign": {"agree": 2, "disagree": 0}, "on_each_pair's_order": {"agree": 1, "disagree": 0}}, "all methods": {"on_each_member's_sign": {"agree": 2, "disagree": 0}, "on_each_pair's_order": {"agree": 1, "disagree": 0}}, "HSE06-D3(BJ) against r²SCAN+rVV10": {"on_each_member's_sign": {"agree": 2, "disagree": 0}, "on_each_pair's_order": {"agree": 1, "disagree": 0}, "mean_difference": 0.03, "mean_absolute_difference_as_percent_of_the_mean_size": 1.2, "mean_absolute_difference_in_changes_between_members_as_percent_of_their_mean_size": 26.1}, "rev-vdW-DF2 against r²SCAN+rVV10": {"on_each_member's_sign": {"agree": 2, "disagree": 0}, "on_each_pair's_order": {"agree": 1, "disagree": 0}, "mean_difference": -0.295, "mean_absolute_difference_as_percent_of_the_mean_size": 11.9, "mean_absolute_difference_in_changes_between_members_as_percent_of_their_mean_size": 4.3}, "CCSD(T) on a cluster against r²SCAN+rVV10": {"on_each_member's_sign": {"agree": 2, "disagree": 0}, "on_each_pair's_order": {"agree": 1, "disagree": 0}, "mean_difference": 0.29, "mean_absolute_difference_as_percent_of_the_mean_size": 11.7, "mean_absolute_difference_in_changes_between_members_as_percent_of_their_mean_size": 34.8}, "RPBE against r²SCAN+rVV10": {"on_each_member's_sign": {"agree": 2, "disagree": 0}, "on_each_pair's_order": {"agree": 1, "disagree": 0}, "mean_difference": -0.195, "mean_absolute_difference_as_percent_of_the_mean_size": 7.8, "mean_absolute_difference_in_changes_between_members_as_percent_of_their_mean_size": 39.1}, "ωB97M-V on a cluster against r²SCAN+rVV10": {"on_each_member's_sign": {"agree": 2, "disagree": 0}, "on_each_pair's_order": {"agree": 1, "disagree": 0}, "mean_difference": 0.17, "mean_absolute_difference_as_percent_of_the_mean_size": 6.8, "mean_absolute_difference_in_changes_between_members_as_percent_of_their_mean_size": 52.2}}}, {"quantity": "the reaction energy, in eV", "methods_and_checks": ["Plane-wave PAW DFT on slabs in VASP 6.6.1, with no zero-point terms. A learned potential proposed the structures, r²SCAN+rVV10 converged them, and any other method is a single point on those. This sort of step hasn't been checked against measurements. Where 17 of our saddles' energies from the gas were set against experiments, mostly for small molecules on silicon and metals, r²SCAN+rVV10 was off by 0.38 eV on average (70% of their mean size), and too low in 16. On the same structures the error was 0.30 eV (55%) in rev-vdW-DF2, 0.28 eV (51%) in RPBE. These checks, and any counts of repeated searches, are from calculations in our DFT code, another code. On our DFT code's structures for 81 cases, VASP's barriers and energies differed from that code's by a mean 0.016 eV in r²SCAN+rVV10 (1.4% of their mean size), by 0.009 eV or less in HSE06-D3(BJ) and RPBE (under 1%), and by 0.031 eV in rev-vdW-DF2 (3%). In the 38 quickest of 64 cases that were repeated whole, r²SCAN+rVV10's values differed by a median 0.013 eV (1%). But three of those searches ended with another path or site, and had values up to fourfold, or 1.5 eV, apart. RPBE has no dispersion term, so can put a state that dispersion binds, as it does a large adsorbed molecule, far too high. The methods' agreement is therefore also counted without it. A value “on a cluster” is a hybrid's on the slab, corrected to the named method on a cluster that is cut from it, and so isn't independent of that hybrid's."], "members": [{"member": "at the two atoms of one dimer (Ge–Ge₂H₅ and Ge–H)", "note": "Its own record lists a doubt.", "r²SCAN+rVV10": 1.4, "HSE06-D3(BJ)": 1.53, "rev-vdW-DF2": 1.31, "RPBE": 1.04}, {"member": "at the two atoms of one dimer (Si–Ge₂H₅ and Si–H)", "note": "Its own record lists a doubt.", "r²SCAN+rVV10": 1.56, "HSE06-D3(BJ)": 1.66, "rev-vdW-DF2": 1.5, "RPBE": 1.22}], "agreement": {"margin": 0.03, "all methods but RPBE": {"on_each_member's_sign": {"agree": 2, "disagree": 0}, "on_each_pair's_order": {"agree": 1, "disagree": 0}}, "all methods": {"on_each_member's_sign": {"agree": 2, "disagree": 0}, "on_each_pair's_order": {"agree": 1, "disagree": 0}}, "HSE06-D3(BJ) against r²SCAN+rVV10": {"on_each_member's_sign": {"agree": 2, "disagree": 0}, "on_each_pair's_order": {"agree": 1, "disagree": 0}, "mean_difference": 0.115, "mean_absolute_difference_as_percent_of_the_mean_size": 7.8, "mean_absolute_difference_in_changes_between_members_as_percent_of_their_mean_size": 18.8}, "rev-vdW-DF2 against r²SCAN+rVV10": {"on_each_member's_sign": {"agree": 2, "disagree": 0}, "on_each_pair's_order": {"agree": 1, "disagree": 0}, "mean_difference": -0.075, "mean_absolute_difference_as_percent_of_the_mean_size": 5.1, "mean_absolute_difference_in_changes_between_members_as_percent_of_their_mean_size": 18.7}, "RPBE against r²SCAN+rVV10": {"on_each_member's_sign": {"agree": 2, "disagree": 0}, "on_each_pair's_order": {"agree": 1, "disagree": 0}, "mean_difference": -0.35, "mean_absolute_difference_as_percent_of_the_mean_size": 23.6, "mean_absolute_difference_in_changes_between_members_as_percent_of_their_mean_size": 12.5}}}]}